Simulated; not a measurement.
{"formula": "Ba(OH)Br", "space_group": "Pnma", "property": "point defect", "of": {"defect": "O vacancy"}, "method": {"name": "r²SCAN supercell at one k-point, searched from several starting structures in PBEsol, corrected for its size, and set against HSE06's band edges", "program": "VASP 6.6.1, with our DFT code for the band edges and the permittivity, and pydefect 0.10.1 for the correction", "known_error": "Seven anion vacancies' levels were 0.6 eV from measured ones on average; formation energies were 0.5 eV off for Schottky and Frenkel pairs, nearly all in halides, and a like calculation of neutral oxygen vacancies was 0.8 eV off."}, "notes": ["Charges from +2 to 0 were calculated, in a supercell of 64 atoms whose images lie 11.6 Å apart. There, at one mean-value k-point, away from Γ, VASP relaxed nine defect structures with PBEsol, and then, with r²SCAN, the best at each charge that the defect held. A relaxation stops, often at its first step in the second functional, once it is predicted to gain under 4 meV more in the first or 8 meV in the second, and that gain is counted. One that runs out of steps may have up to 50 meV left. The size correction (after Kumagai and Oba) uses a static permittivity of 7.3 to 12.3 by axis.", "The remaining notes are on the crystal's structure and ground state.", "The gap in r²SCAN is typically 20 to 30% too narrow, by our tests."], "caution": "Some of these results are doubtful; see the notes after them.", "values": {"host_band_gap_eV": 5.75, "stable_charges": [2, 0], "further_charges_may_be_stable": true, "transition_levels": [{"charges": "+2/0", "above_valence_band_eV": 2.18, "below_conduction_band_eV": 3.57}], "formation_energy_with_fermi_level_at_valence_band_top_eV": {"+2": -2.89, "+1": -0.02, "0": 1.47}, "formation_energy_with_fermi_level_in_mid_gap_eV": 1.47, "growth_for_these_energies": {"favours_the_defect": "most", "chemical_potentials_from_elements_at_0_K_eV": {"O": -2.65}, "in_equilibrium_with": ["H₂ gas at 1000 K and 1 bar", "solid Ba₂OBr₂ from the Materials Project"]}, "opposite_growth": {"chemical_potentials_from_elements_at_0_K_eV": {"O": -1.1}, "in_equilibrium_with": ["O₂ gas at 1000 K and 1 bar"], "adds_to_formation_energy_eV": 1.55}}, "structure": {"cell": {"a": 7.606, "b": 4.391, "c": 10.523}, "sites": [["Ba", "4c", 0.1966, 0.25, 0.0919], ["O", "4c", 0.3612, 0.25, 0.4624], ["H", "4c", 0.2645, 0.25, 0.4032], ["Br", "4c", 0.4654, 0.25, 0.8227]], "relaxed_in": "r²SCAN", "starting_structure": "a calculated one from the Materials Project"}, "ground_state": {"method": "r²SCAN", "program": "our DFT code", "energy_above_hull_meV_per_atom": 0, "magnetic_order": "none"}, "notes_on_the_results": {"notes": ["Aligned by the mean electrostatic potential, HSE06's valence-band top lies 0.63 eV below r²SCAN's, and its conduction-band bottom 0.12 eV above r²SCAN's, whose gap is 5.00 eV with the supercell's settings. Unless it is said below, a deep level stays put while those edges move, so its depth changes by that edge's shift.", "The level (+2/0) takes more than one electron at once (negative U), and there the charge +1 lies 0.69 eV higher.", "At a charge of +2, one H atom nearby moves 1.7 Å away from the site, and then has 2 Br at 1.71 Å. At a charge of 0, its nearest H (at first 0.96 Å away) moves about 0.75 Å inwards.", "No run was made at a negative charge, since the search stops where PBEsol shows no level of the defect's own for more electrons, so such a state isn't ruled out.", "With the Fermi level at the valence-band top, Br on O's site and a distant vacancy of Br together cost 1.1 eV less, so there this vacancy may turn into such a pair.", "Br₂, H₂ and O₂ are taken as no richer than at 1000 K and 1 bar, and all else is at 0 K. With the Fermi level less than 1.44 eV above the valence-band top its energy is below zero, so it would form until it had pushed the Fermi level back.", "Only the nearest neighbours are listed, so longer bonds may be left out. HSE06 often makes so wide a gap too narrow, by a few tenths of an eV or, in the widest, by over 2 eV, so levels may lie further from one edge or both than is given, and one just inside the true gap may be missed. The edges' error also passes into the formation energies of charged states, and of those with a shallow or localised carrier."]}, "run_times": {"this_property": ["Our DFT code, r²SCAN single point (16 atoms, 36 k-points): 8 s on 4 vCPUs (AMD EPYC).", "Our DFT code, HSE06 single point (16 atoms, 20 k-points): 41 s on 16 vCPUs (AMD EPYC).", "Our DFT code, r²SCAN single point with band energies (16 atoms, 72 k-points, bands at 4 k-points): 14 s on 4 vCPUs (AMD EPYC).", "Our DFT code, r²SCAN DFPT Γ-point phonons, permittivity and Born charges with their ground state (16 atoms, 36 k-points, further k-points of its own for the field's response): 35 s on 16 vCPUs (AMD EPYC).", "pydefect, finite-size charge corrections, 8 runs: 2 to 4 s each on 4 vCPUs, summing to 20 s.", "Its runs, timed or not, include those on the perfect crystal, and any on an element, but not those behind its hull of competing phases."]}}